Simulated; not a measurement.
{"formula": "Y2ScRhAl3Ge2", "space_group": "Amm2", "property": "orbital make-up of the electronic states", "method": {"name": "r²SCAN, with Löwdin's projections of the states", "program": "our DFT code", "known_error": "In our tests on 61 crystals, our DFT code and VASP agreed within 0.05 eV on a centre and 1 point on a share nine times in ten, but another choice of orbitals often changes a share by 10 to 60% of itself, and typically moves a centre by 0.1 eV, or by 0.3 for an early metal's d and 0.7 for a metal's p."}, "notes": ["Our DFT code projects the states on free atoms' orbitals, made orthogonal by Löwdin's method, and our own script averages over energy, so counts and shares are approximate.", "A shell's centre is the mean energy of the middle 80% of its filled states, over all its element's atoms, and its marks are the means around their 10% and 90% points. Its count includes its share of the bonds, so a formally empty shell has one too.", "Densities of states are of both spins, and are converged to about 5%, except beside narrow peaks and in dips. Those at the Fermi level are averaged over about 0.1 eV, so beside a steep edge they take in its tail.", "The rest of the states lies in shells that aren't named, such as most elements' outer s, or in no orbital, as between the atoms. Most metals' empty p shells aren't projected on, so their neighbours' counts and shares take in part of that weight.", "The d shells of Y and Sc are wide enough to take in part of the neighbours' states, so their weight in the filled states and at the Fermi level can be too high."], "values": {"filled_shells": {"Y 4d": {"electrons_per_atom": 2.2, "centre_eV": -2.79, "lower_mark_eV": -7.3, "upper_mark_eV": -0.6}, "Sc 3d": {"electrons_per_atom": 1.8, "centre_eV": -2.23, "lower_mark_eV": -5.9, "upper_mark_eV": -0.4}, "Rh 4d": {"electrons_per_atom": 8.4, "centre_eV": -3.15, "lower_mark_eV": -4.6, "upper_mark_eV": -1.9}, "Al 3p": {"electrons_per_atom": 2.2, "centre_eV": -3.64, "lower_mark_eV": -8.4, "upper_mark_eV": -1.0}, "Ge 4s": {"electrons_per_atom": 1.3, "centre_eV": -9.31, "lower_mark_eV": -10.5, "upper_mark_eV": -5.2}, "Ge 4p": {"electrons_per_atom": 3.1, "centre_eV": -3.18, "lower_mark_eV": -5.9, "upper_mark_eV": -1.5}}, "states_at_the_fermi_level_per_eV_per_atom": 0.28, "mean_states_per_eV_per_atom_in_ranges_from_the_fermi_level": {"−1.5 to 0 eV": 0.36, "−0.3 to 0 eV": 0.25, "0 to 0.3 eV": 0.36, "0 to 1.5 eV": 0.55}, "shares_at_the_fermi_level_percent": {"Y 4d": 35, "Sc 3d": 22, "Al 3p": 19, "Rh 4d": 11, "Ge 4p": 6, "Ge 4s": 1, "the rest": 6}, "states_at_the_fermi_level_per_eV_per_atom_of_its_element": {"Y 4d": 0.44, "Sc 3d": 0.55, "Rh 4d": 0.26, "Al 3p": 0.16, "Ge 4s": 0.011, "Ge 4p": 0.076}}, "structure": {"cell": {"a": 4.185, "b": 11.798, "c": 6.883}, "sites": [["Y", "4d", 0, 0.2072, 0], ["Sc", "2a", 0, 0, 0.3814], ["Rh", "2a", 0, 0, 0.7776], ["Al", "2b", 0.5, 0, 0.0213], ["Al", "4e", 0.5, 0.1147, 0.6717], ["Ge", "4e", 0.5, 0.161, 0.2918]], "relaxed_in": "r²SCAN", "starting_structure": "a calculated one from the Open Quantum Materials Database"}, "ground_state": {"method": "r²SCAN", "program": "our DFT code", "energy_above_hull_meV_per_atom": 6, "magnetic_order": "none"}, "notes_on_the_results": {"notes": ["Energies are from the Fermi level, and states are counted down to −12 eV, or −17 for Y 4d, Sc 3d, Al 3p, Ge 4s and Ge 4p. A shell may have gaps between its marks, so its centre is a mean and needn't be a level. Weight in a distant band can pull a mark far out, and the centre too.", "Within 1.5 eV of the Fermi level the density of states, per eV and atom and averaged over about 0.1 eV, is highest (0.89) at +1.15 eV. Within 1.5 eV of the Fermi level it is lowest (0.18) at −0.60 eV."]}, "run_times": {"this_property": ["Our DFT code, r²SCAN single point with density of states (9 atoms, 324 k-points, 1,936-point k-mesh for the density of states): 34 s on 16 vCPUs (AMD EPYC)."]}}